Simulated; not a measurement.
{"formula": "BaCuSeF", "space_group": "P4/nmm", "property": "each d shell's own U and V, and the gap and moments with them", "method": {"name": "linear response for U and V, starting from the crystal as relaxed in r²SCAN", "program": "dft", "settings": {"element": "Cu"}, "run_in": "PBEsol+U+V", "as_run": ["Linear response in the DFT code, in PBEsol, gives this crystal no U. Cu has a full d shell, with every orbital at least 97% filled, and a full shell barely responds to a shift of its levels, so that a U from it would mean nothing."], "in_general": "U, the repulsion within a d shell, and V, that with the ligands' p shells, come from their occupations' response to shifted levels, self-consistently in PBEsol, on the ground state's structure and magnetic order. A U belongs to its functional and orbitals, here the 2+ ions'. Gaps missed measured ones by 0.7 eV on average. A 3d oxide's valence top can be falsely O p, as in LiCoO₂. The DFT code calculates the states, their responses and each U and V. Our own scripts take means, gaps and orbitals' shares from its outputs, and the middle of any V that it gives only as a range."}, "structure": {"origin_choice": 2, "cell": {"a": 4.221, "c": 9.17}, "sites": [["Ba", "2c", 0.25, 0.25, 0.3288], ["Cu", "2a", 0.75, 0.25, 0], ["Se", "2c", 0.25, 0.25, 0.8483], ["F", "2b", 0.75, 0.25, 0.5]], "relaxed_in": "r²SCAN", "starting_structure": "a calculated one from the Materials Project"}, "values": {"mean_U_by_linear_response_in_eV": null, "mean_V_to_the_ligands_by_linear_response_in_eV": null, "band_gap_by_PBEsol+U+V_in_eV": null, "largest_moment_of_an_atom_by_PBEsol+U+V_in_μB": null, "d_share_of_the_valence-band_top_by_PBEsol+U+V_in_%": null}, "notes_on_the_results": {"notes": ["Linear response in the DFT code, in PBEsol, gives this crystal no U. Cu has a full d shell, with every orbital at least 97% filled, and a full shell barely responds to a shift of its levels, so that a U from it would mean nothing."]}, "run_times": {"this_calculation": ["PBEsol+U+V ground state (8 atoms, 18 k-points): 4 s on 4 vCPUs (AMD EPYC)."]}}